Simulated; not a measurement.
{"formula": "Sr2MnCrO6", "space_group": "P4/mmm", "property": "magnetic moments under pressure", "method": {"name": "r²SCAN+U (U = 1.7 eV on Mn and 1 eV on Cr), from cells of slightly less and more volume with the shape and atoms relaxed, at 0 K", "program": "dft", "known_error": "In our tests of r²SCAN on three strongly magnetic metals, the net moment's fall with pressure was within 12% of the measured one in two of them, but three times too small in YFe₂, and in 29 crystals whose d ln m/d ln V was 1 or more, another meta-GGA found no magnetic order in half, and typically differed by a factor of two in the rest."}, "notes": ["The remaining notes are on the crystal's structure and ground state.", "r²SCAN+U can choose the wrong magnetic order, or give one to a crystal that really has none."], "caution": "The crystal's structure or ground state is in some doubt; see the notes after the results.", "structure": {"cell": {"a": 5.4, "c": 3.788}, "sites": [["Sr", "2e", 0, 0.5, 0.5], ["Mn", "1a", 0, 0, 0], ["Cr", "1c", 0.5, 0.5, 0], ["O", "1b", 0, 0, 0.5], ["O", "1d", 0.5, 0.5, 0.5], ["O", "4j", 0.248, 0.248, 0]], "relaxed_in": "r²SCAN+U (U = 1.7 eV on Mn and 1 eV on Cr)", "starting_structure": "a calculated one from the Materials Project"}, "values": {"log_moment_slope_with_log_volume": 0.63, "hydrostatic_bulk_modulus_GPa": 187}, "ground_state": {"method": "r²SCAN+U", "program": "dft", "energy_above_hull_meV_per_atom": 39, "magnetic_order": "ferrimagnetic"}, "notes_on_the_results": {"notes": ["With 2% less and more volume (steps of 0.02 in ln V), and the shape and atoms relaxed, in the same magnetic order, the pressure changes by +3.91 and −3.56 GPa, which is a bulk modulus of 187 GPa. Each 1% of volume changes a by 0.34% and c by 0.33%.", "The integral of the spin density's size, which is 0.55 μB per atom, changes by −1.22% when squeezed and by +1.29% when stretched, so d ln m/d ln V is 0.63. The net moment doesn't change.", "The remaining notes are on the crystal's structure and ground state.", "The Cr ions lie on a symmetry axis and, by a rough count from the net moment, may have their d level partly filled, and no run started from a Jahn–Teller distortion that alternates from ion to ion. So r²SCAN+U could have missed a gap that needs such a distortion, or an order of the orbitals or charges.", "The crystal comes out as a metal with its U, which suits insulators: a U favours moments, and an order of charges or orbitals that would open a gap can be missed."]}, "run_times": {"this_property": ["r²SCAN+U relaxation in a fixed cell, 5 runs (10 atoms, 784 k-points, spin-polarised): from 9 s (1 step) to 26 s (3 steps) on 16 vCPUs, summing to 89 s."]}}